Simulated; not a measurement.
{"formula": "Sn2GeF8", "space_group": "C2/m", "property": "phonon spectrum", "method": {"name": "harmonic phonons by finite displacements in r²SCAN+rVV10", "program": "Our DFT code for the forces and phonopy 4.13 for the dynamical matrices, with our own scripts for the force constants, their interpolation and the sums", "known_error": "In our tests of r²SCAN, 11 of 136 crystals with a measured structure had an imaginary mode, and in 7 crystals whose lowest mode was at 20i to 73i cm⁻¹, VASP's lay within 9 cm⁻¹ of it. Those tests had phonopy's usual interpolation, and not this one, which hasn't been tested against measurement. It's least sure for the softest sound waves, which it can make too stiff or too soft, above all in layers, chains or molecules."}, "notes": ["The force constants are from frozen waves at 6 distinct wavevectors, on a superlattice that is at least 10 Å across.", "The LO–TO splitting is from Born charges and ε∞ found by perturbation theory in our DFT code with r²SCAN.", "The optical frequencies at Γ are without the shift of the longitudinal modes.", "The zone's boundary is listed only where a wave doubles the cell.", "A negative frequency is an imaginary one.", "Wavevectors q are in the reciprocal axes of the conventional cell.", "The values leave out spin–orbit coupling.", "The remaining notes are on the crystal's structure and ground state.", "The gap of a halide in r²SCAN+rVV10 is typically 25 to 35% too narrow, by our tests."], "caution": "Some of these results are doubtful; see the notes after them.", "values": {"has_imaginary_modes": true, "most_imaginary_frequency_cm-1": -38, "most_imaginary_at": "q = (0, 0, 1/2)", "highest_frequency_cm-1": 647, "optical_frequencies_at_gamma_cm-1": [-30, 79, 90, 102, 114, 115, 118, 135, 153, 164, 168, 197, 219, 224, 269, 274, 296, 312, 316, 318, 321, 346, 373, 394, 404, 450, 538, 563, 582, 614], "highest_longitudinal_frequency_at_gamma_cm-1": 647, "frequencies_at_zone_boundary_cm-1": {"q = (0, 0, 1/2)": [-38, 20, 35, 44, 75, 78, 97, 112, 124, 125, 127, 151, 162, 182, 198, 214, 228, 270, 277, 298, 310, 320, 321, 327, 355, 412, 416, 416, 448, 531, 568, 614, 634], "q = (1, 0, 1/2)": [-24, -16, 35, 56, 86, 89, 91, 93, 99, 103, 131, 155, 172, 178, 204, 206, 224, 274, 282, 291, 305, 318, 326, 343, 358, 404, 407, 413, 495, 539, 567, 590, 612], "q = (1/2, 1/2, 0)": [13, 26, 57, 59, 79, 89, 91, 103, 109, 125, 149, 150, 168, 194, 200, 220, 229, 272, 283, 292, 317, 319, 326, 327, 364, 365, 394, 438, 490, 537, 567, 611, 618], "q = (1, 0, 0)": [16, 26, 30, 61, 76, 83, 89, 95, 106, 107, 124, 153, 167, 178, 204, 209, 230, 276, 278, 289, 313, 327, 328, 331, 357, 380, 393, 414, 485, 533, 568, 608, 614], "q = (1/2, 1/2, 1/2)": [16, 27, 53, 59, 88, 90, 93, 98, 106, 118, 148, 149, 172, 191, 199, 224, 230, 255, 286, 294, 313, 318, 319, 333, 362, 381, 418, 443, 506, 537, 567, 595, 611]}, "dispersion_cm-1": {"(ζ, 0, 0)": {"ζ = 0": [-30, 0, 0, 0, 79, 90, 110, 115, 118, 135, 140, 153, 164, 168, 197, 224, 228, 274, 296, 312, 313, 316, 320, 321, 366, 384, 394, 404, 450, 538, 578, 614, 629], "ζ = 1/2*": [-20, 21, 29, 51, 67, 83, 101, 110, 111, 126, 130, 154, 166, 172, 201, 218, 227, 280, 291, 292, 314, 320, 326, 329, 359, 379, 394, 411, 465, 536, 577, 613, 621], "ζ = 1": [16, 26, 30, 61, 76, 83, 89, 95, 106, 107, 124, 153, 167, 178, 204, 209, 230, 276, 278, 289, 313, 327, 328, 331, 357, 380, 393, 414, 485, 533, 568, 608, 614]}, "(0, ζ, 0)": {"ζ = 0": [-30, 0, 0, 0, 79, 90, 102, 114, 118, 135, 136, 164, 168, 189, 217, 219, 250, 269, 274, 296, 312, 316, 318, 337, 346, 373, 394, 404, 450, 563, 582, 614, 628], "ζ = 1/2*": [-14, 27, 45, 66, 84, 91, 95, 106, 106, 126, 147, 151, 165, 200, 203, 217, 231, 273, 278, 290, 310, 318, 322, 339, 354, 374, 394, 443, 470, 538, 586, 599, 622], "ζ = 1": [16, 26, 30, 61, 76, 83, 89, 95, 106, 107, 124, 153, 167, 178, 204, 209, 230, 276, 278, 289, 313, 327, 328, 331, 357, 380, 393, 414, 485, 533, 568, 608, 614]}, "(0, 0, ζ)": {"ζ = 0": [-30, 0, 0, 0, 79, 90, 108, 115, 118, 122, 135, 153, 164, 168, 197, 219, 224, 272, 274, 296, 312, 316, 321, 322, 363, 394, 404, 417, 450, 538, 566, 614, 637], "ζ = 1/4*": [-35, 16, 25, 33, 77, 84, 103, 114, 119, 122, 133, 153, 163, 175, 198, 217, 226, 271, 277, 297, 312, 316, 320, 327, 357, 405, 411, 415, 449, 535, 567, 614, 635], "ζ = 1/2": [-38, 20, 35, 44, 75, 78, 97, 112, 124, 125, 127, 151, 162, 182, 198, 214, 228, 270, 277, 298, 310, 320, 321, 327, 355, 412, 416, 416, 448, 531, 568, 614, 634]}}, "density_of_states": {"bin_width_cm-1": 40, "percent_of_modes": [5, 7, 14, 7, 7, 8, 4, 11, 9, 5, 4, 3, 1, 3, 4, 5, 0], "percent_imaginary": 2.4}, "mean_frequency_cm-1": null, "zero_point_energy_meV_per_atom": null, "vibrational_entropy_J_per_K_mol_atoms": null, "isochoric_heat_capacity_J_per_K_mol_atoms": null}, "structure": {"cell": {"a": 9.406, "b": 7.13, "c": 5.32, "beta": 105.67}, "sites": [["Sn", "4i", 0.355, 0, 0.7097], ["Ge", "2a", 0, 0, 0], ["F", "4i", 0.1148, 0, 0.7795], ["F", "4i", 0.3999, 0, 0.1167], ["F", "8j", 0.1152, 0.1785, 0.1966]], "relaxed_in": "r²SCAN+rVV10", "starting_structure": "a calculated one from the Alexandria database"}, "ground_state": {"method": "r²SCAN+rVV10", "program": "our DFT code", "energy_above_hull_meV_per_atom": 24, "magnetic_order": "none"}, "notes_on_the_results": {"notes": ["For the interpolation, each force constant, apart from the dipoles' part, which is summed by Ewald's method, is shared among its pair's periodic images, with weights that fall as the seventh power of their distance, and the shares are then adjusted to meet Born and Huang's conditions of rotational invariance and zero stress. That leaves the modes at the superlattice's own wavevectors as they were calculated.", "There are imaginary modes at 3 of the 6 wavevectors that were calculated. The lowest calculated mode is 38i cm⁻¹ at q = (0, 0, 1/2). It has 100% of its kinetic energy on F. F moves furthest. So the crystal would distort at 0 K, unless zero-point motion prevents it. Heat can make such a structure stable, which harmonic phonons can't show.", "The sums over the modes don't count as values, since they need every mode to be real. With every imaginary mode, which is 2.4% of all, taken as a real one of the same size, the sums over the zone give a mean frequency of 259 cm⁻¹, a zero-point energy of 48.2 meV per atom, and at 298 K an entropy of 29.2 and a heat capacity of 21.2 J/(K·mol of atoms). The lowest gap in the spectrum runs from 506 to 531 cm⁻¹.", "The dispersion's lines are in the reciprocal axes of the conventional cell, and run from Γ up to the wave that doubles the primitive cell. A point with * is interpolated, which is least sure for the lowest branches, and can make a real mode imaginary, or an imaginary one real. At ζ = 0 the longitudinal modes have their shift for that direction."]}, "run_times": {"this_property": ["Our DFT code, r²SCAN+rVV10 single point, 23 runs (11 atoms, 64 k-points): 11 to 16 s each on 4 vCPUs (AMD EPYC), summing to 5.2 min.", "Our DFT code, r²SCAN+rVV10 single point, 69 runs (22 atoms, 32 k-points): 6 to 12 s each on 16 vCPUs, summing to 10 min.", "Our DFT code, r²SCAN DFPT permittivity and Born charges with their ground state (11 atoms, 60 k-points, further k-points of its own for the field's response): 9 s on 16 vCPUs (AMD EPYC).", "phonopy, phonon spectrum and thermal properties from given force constants (11 atoms): 4 s on 4 vCPUs (AMD EPYC).", "phonopy, phonon spectrum and thermal properties from given force constants (11 atoms): 23 s on 1 vCPU (Intel Xeon).", "phonopy, phonon density of states from given force constants (11 atoms): 7 s on 1 vCPU (Intel Xeon).", "phonopy, phonon dispersion from given force constants (11 atoms): 1 s on 1 vCPU (Intel Xeon).", "Together these used 3.1 vCPU-hours."]}}